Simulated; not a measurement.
{"formula": "Li3MnBr6", "space_group": "P2_1/c", "property": "magnetic ground state among collinear orders", "method": {"name": "r²SCAN+U+rVV10 (U = 1.7 eV on Mn)", "program": "dft", "known_error": "On oxides and halides with a U in our tests, it told rightly whether a magnet has a net moment or is an antiferromagnet in 158 of 184, missed measured ordered moments by 0.3 μB on average, and gave an order to 10 of 11 that really have none. Its competing phases and elements may have used any of our builds. Put on one zero, their energies agreed within 0.13 meV per atom in nine of ten, but about one magnetic run in fifty ended in another state."}, "notes": ["The moments are spins alone, and a site's is that within a sphere whose radius is about 0.4 of its atom's shortest bond.", "A label such as Br2 counts that element's sites, in the structure's order.", "In our tests on five chlorides and bromides, the gap in r²SCAN with a U was up to 1.5 eV too narrow."], "caution": "Some of these results are doubtful; see the notes after them.", "structure": {"cell": {"a": 6.5, "b": 7.207, "c": 11.665, "beta": 118.95}, "sites": [["Li", "2a", 0, 0, 0], ["Li", "4e", 0.1461, 0.1193, 0.6722], ["Mn", "2d", 0.5, 0, 0.5], ["Br", "4e", 0.1088, 0.0502, 0.2491], ["Br", "4e", 0.2468, 0.6758, 0.0692], ["Br", "4e", 0.4023, 0.2081, 0.0736]], "relaxed_in": "r²SCAN+U+rVV10 (U = 1.7 eV on Mn)", "starting_structure": "a calculated one from the Alexandria database"}, "values": {"magnetic_order": "ferromagnetic", "kind_of_order_is_decided_in_this_method": false, "net_moment_μB_per_formula_unit": 4.0, "magnetisation_T": 0.19, "site_moments_μB": {"Mn": 4.02, "Br2": -0.06, "Br3": -0.07}, "list_of_orders": [{"order": "parallel spins", "energy_meV_per_magnetic_atom": 0}, {"order": "spins opposed in none of the Mn–Mn pairs at 6.50 Å, half at 6.86 Å and none at 7.21 Å", "energy_meV_per_magnetic_atom": 0.6}, {"order": "spins opposed in none of the Mn–Mn pairs at 6.50 Å, all at 6.86 Å and none at 7.21 Å", "energy_meV_per_magnetic_atom": 0.8}, {"order": "spins opposed in none of the Mn–Mn pairs at 6.50 Å, half at 6.86 Å and all at 7.21 Å", "energy_meV_per_magnetic_atom": 1.6}, {"order": "spins opposed in all of the Mn–Mn pairs at 6.50 Å, none at 6.86 Å and none at 7.21 Å", "energy_meV_per_magnetic_atom": 1.6}]}, "ground_state": {"method": "r²SCAN+U+rVV10", "program": "dft", "energy_above_hull_meV_per_atom": 77}, "notes_on_the_results": {"notes": ["By their coarse meshes of k-points, the list's energies can be several meV off.", "The magnetic order is undecided, since the lowest states are too close to rank with confidence. One of them has opposed spins and no net moment, and the values are for another.", "This is the lowest state found from eight collinear starts. The list's distances and energies, per Mn, are from rougher runs with fewer k-points, on the structure relaxed from parallel spins. With the full k-points, and relaxed only where that promised a gain, the best other state of short period (spins opposed in none of the pairs at 6.50 Å, all at 6.86 Å and none at 7.21 Å) lies 0.8 meV per Mn higher. An order that turns over less often, as with two layers up and two down, or unevenly, as with one spin in four, lies closer to parallel spins, at +0.6 meV per Mn with the full k-points, but isn't counted as the best other state. In the rougher runs, an opposed order at +1.6 meV per Mn has a gap in r²SCAN+U+rVV10 that is 0.06 eV wider than parallel spins'. The list leaves out further states, from +2.2 up.", "The electrons with a U may settle in several states, and this is the lowest that a search found in this cell."]}}